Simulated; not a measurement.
{"formula": "AgInW2O8", "space_group": "P2/c", "property": "Raman spectrum", "method": {"name": "harmonic modes at Γ, from force constants, Born charges and Raman tensors by perturbation theory in r²SCAN, with Placzek's formula for a powder's areas at 532 nm and 300 K, off resonance", "program": "The DFT code, with our own scripts for the modes, their symmetries and their areas", "known_error": "In our tests on 40 insulators, half of 110 measured Raman lines were met within 1.4%, and nine in ten within 7%; the line of largest area was the one that is measured strongest in 8 of 10 crystals (whose spectra we took from memory), and no efficiency was set against a measured one."}, "notes": ["Strongest means of largest area. Widths aren't calculated, and a narrow line may stand taller.", "Only a few kinds of bond are examined in naming a mode's motion, so it may also stretch others.", "The values leave out spin–orbit coupling.", "The remaining notes are on the crystal's structure and ground state.", "r²SCAN puts Cu's and Ag's filled d levels too high, so such a compound's gap is typically 0.8 to 1.5 eV too narrow, and can close."], "caution": "Some of these results are doubtful; see the notes after them.", "values": {"lines_allowed_by_symmetry": 36, "strongest_line_cm-1": 947, "strongest_line_percent_of_area": 42, "strongest_line_efficiency_1e-9_per_cm_per_sr": 2400, "total_efficiency_1e-9_per_cm_per_sr": 5700, "lines": [{"frequency_cm-1": 58, "symmetry": "Bg", "area_percent_of_strongest": 2, "kinetic_energy_and_motion": "W 70%, O 24%"}, {"frequency_cm-1": 63, "symmetry": "Ag", "area_percent_of_strongest": 3, "kinetic_energy_and_motion": "W 53%, Ag 29%"}, {"frequency_cm-1": 72, "symmetry": "Bg", "area_percent_of_strongest": 2, "kinetic_energy_and_motion": "Ag 69%, W 19%"}, {"frequency_cm-1": 77, "symmetry": "Ag", "area_percent_of_strongest": 8, "kinetic_energy_and_motion": "Ag 64%, W 24%"}, {"frequency_cm-1": 97, "symmetry": "Bg", "area_percent_of_strongest": "<1", "kinetic_energy_and_motion": "Ag 78%"}, {"frequency_cm-1": 105, "symmetry": "Bg", "area_percent_of_strongest": "<1", "kinetic_energy_and_motion": "Ag 44%, W 40%"}, {"frequency_cm-1": 120, "symmetry": "Ag", "area_percent_of_strongest": 16, "kinetic_energy_and_motion": "W 68%, O 22%"}, {"frequency_cm-1": 134, "symmetry": "Ag", "area_percent_of_strongest": 4, "kinetic_energy_and_motion": "W 42%, In 36%, O 19%"}, {"frequency_cm-1": 153, "symmetry": "Bg", "area_percent_of_strongest": "<1", "kinetic_energy_and_motion": "In 49%, O 43%"}, {"frequency_cm-1": 165, "symmetry": "Bg", "area_percent_of_strongest": 2, "kinetic_energy_and_motion": "O 42%, In 38%, W 20%"}, {"frequency_cm-1": 170, "symmetry": "Bg", "area_percent_of_strongest": "<1", "kinetic_energy_and_motion": "In 51%, W 40%"}, {"frequency_cm-1": 182, "symmetry": "Ag", "area_percent_of_strongest": 12, "kinetic_energy_and_motion": "W 35%, O 33%, In 31%"}, {"frequency_cm-1": 206, "symmetry": "Ag", "area_percent_of_strongest": 9, "kinetic_energy_and_motion": "O 74%, W 18%"}, {"frequency_cm-1": 232, "symmetry": "Ag", "area_percent_of_strongest": 6, "kinetic_energy_and_motion": "O 84%"}, {"frequency_cm-1": 238, "symmetry": "Bg", "area_percent_of_strongest": "<1", "kinetic_energy_and_motion": "O 41%, W 38%, In 19%"}, {"frequency_cm-1": 253, "symmetry": "Bg", "area_percent_of_strongest": "<1", "kinetic_energy_and_motion": "O 91%"}, {"frequency_cm-1": 269, "symmetry": "Ag", "area_percent_of_strongest": 1, "kinetic_energy_and_motion": "O 87%"}, {"frequency_cm-1": 286, "symmetry": "Bg", "area_percent_of_strongest": "<1", "kinetic_energy_and_motion": "O 98%"}, {"frequency_cm-1": 292, "symmetry": "Ag", "area_percent_of_strongest": 2, "kinetic_energy_and_motion": "O 92%"}, {"frequency_cm-1": 321, "symmetry": "Bg", "area_percent_of_strongest": "<1", "kinetic_energy_and_motion": "O 80%"}, {"frequency_cm-1": 351, "symmetry": "Ag", "area_percent_of_strongest": 6, "kinetic_energy_and_motion": "O 96%"}, {"frequency_cm-1": 367, "symmetry": "Bg", "area_percent_of_strongest": 1, "kinetic_energy_and_motion": "O 90%"}, {"frequency_cm-1": 395, "symmetry": "Ag", "area_percent_of_strongest": 4, "kinetic_energy_and_motion": "O 99%"}, {"frequency_cm-1": 416, "symmetry": "Bg", "area_percent_of_strongest": "<1", "kinetic_energy_and_motion": "O 89%"}, {"frequency_cm-1": 448, "symmetry": "Ag", "area_percent_of_strongest": 7, "kinetic_energy_and_motion": "O 97%"}, {"frequency_cm-1": 465, "symmetry": "Bg", "area_percent_of_strongest": 1, "kinetic_energy_and_motion": "O 95%"}, {"frequency_cm-1": 491, "symmetry": "Bg", "area_percent_of_strongest": 1, "kinetic_energy_and_motion": "O 99%; stretches W–O"}, {"frequency_cm-1": 535, "symmetry": "Ag", "area_percent_of_strongest": 6, "kinetic_energy_and_motion": "O 98%; stretches W–O"}, {"frequency_cm-1": 608, "symmetry": "Ag", "area_percent_of_strongest": 13, "kinetic_energy_and_motion": "O 94%; stretches W–O"}, {"frequency_cm-1": 637, "symmetry": "Bg", "area_percent_of_strongest": 2, "kinetic_energy_and_motion": "O 97%; stretches W–O"}, {"frequency_cm-1": 685, "symmetry": "Bg", "area_percent_of_strongest": 3, "kinetic_energy_and_motion": "O 98%; stretches W–O"}, {"frequency_cm-1": 704, "symmetry": "Ag", "area_percent_of_strongest": 11, "kinetic_energy_and_motion": "O 96%; stretches W–O"}, {"frequency_cm-1": 778, "symmetry": "Bg", "area_percent_of_strongest": 1, "kinetic_energy_and_motion": "O 95%; stretches W–O"}, {"frequency_cm-1": 826, "symmetry": "Ag", "area_percent_of_strongest": 1, "kinetic_energy_and_motion": "O 95%; stretches W–O"}, {"frequency_cm-1": 914, "symmetry": "Bg", "area_percent_of_strongest": 8, "kinetic_energy_and_motion": "O 96%; stretches W–O"}, {"frequency_cm-1": 947, "symmetry": "Ag", "area_percent_of_strongest": 100, "kinetic_energy_and_motion": "O 92%; stretches W–O"}], "optical_modes_by_where_symmetry_allows_them": {"Raman": "17Ag + 19Bg", "infrared": "16Au + 17Bu"}, "mean_electronic_permittivity": 4.98}, "structure": {"cell": {"a": 10.271, "b": 5.84, "c": 5.039, "beta": 90.84}, "sites": [["Ag", "2e", 0, 0.186, 0.25], ["In", "2f", 0.5, 0.1858, 0.25], ["W", "4g", 0.2597, 0.3223, 0.7549], ["O", "4g", 0.1476, 0.1319, 0.6197], ["O", "4g", 0.1714, 0.4051, 0.0622], ["O", "4g", 0.369, 0.3961, 0.4514], ["O", "4g", 0.3847, 0.1234, 0.8963]], "relaxed_in": "r²SCAN", "starting_structure": "a calculated one from the Materials Project"}, "ground_state": {"method": "r²SCAN", "program": "dft", "energy_above_hull_meV_per_atom": 0, "magnetic_order": "none"}, "notes_on_the_results": {"notes": ["In the vibration at 947 cm⁻¹, with the largest move of an atom taken as 0.1 Å, the first-order changes of length include −0.01 to +0.11 Å for W–O (1.73 to 2.07 Å long, and changing most at 1.73) and −0.08 to −0.01 Å for Ag–O (2.38 to 2.49 Å long, and changing most at 2.49).", "For the three strongest lines, the sites with at least 15% of the kinetic energy are: O1 (90%) in the Ag line at 947 cm⁻¹; W (68%) in the Ag line at 120 cm⁻¹; O3 (41%), O2 (34%) and O4 (17%) in the Ag line at 608 cm⁻¹. An element's sites are numbered in the structure's order.", "With a least direct gap of only 2.48 eV in r²SCAN, the Raman strengths are rough, and in our test a gap of 1.2 eV gave ZnO the wrong strongest line. They grow fast as a gap narrows, so any error in the gap shows in them, and a laser of 2.33 eV that is near the real gap, or above it, gives other strengths, by resonance.", "A separate calculation of its harmonic spectrum, by frozen waves, found no imaginary mode at its own wavevectors."]}, "run_times": {"this_property": ["r²SCAN DFPT Γ-point phonons, permittivity and Born charges with their ground state (24 atoms, 48 k-points, further k-points of its own for the field's response): 87 s on 16 vCPUs (AMD EPYC).", "r²SCAN DFPT Raman tensors and χ⁽²⁾ with their ground state (24 atoms, 60 k-points, further k-points of its own for the field's response): 91 s on 16 vCPUs (AMD EPYC).", "Together these used 47 vCPU-minutes."]}}